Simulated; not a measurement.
{"formula": "Hg3BeS4", "space_group": "I-42m", "property": "dielectric response", "method": {"name": "r²SCAN perturbation theory, at 0 K", "program": "dft", "known_error": "In our tests against measurements, in r²SCAN, electronic permittivities of main-group and closed-shell compounds were typically 4% too high (65 crystals), and static ones under 20 were 4% off (85, mostly measured at room temperature)."}, "notes": ["In our tests on crystals that have gaps under 1.5 eV and no Pb or Bi, the electronic permittivity was up to 40% off.", "The indices and the reflectance, at normal incidence, hold well below the gap and above the vibrations, and the polarisability is by Clausius and Mossotti's relation. A single permittivity is a mean over directions, and the single index and the reflectance follow from the mean electronic permittivity. The principal indices are listed lowest first, and the birefringence is their spread.", "Tensors have x along a and y in the plane of a and b, and a Born tensor is that of the atom at its site's listed position, with a row for each direction of the field. An element's sites are numbered in the structure's order.", "The listed frequencies are harmonic, at Γ and transverse, with each degenerate set given once. Stability away from Γ wasn't calculated.", "The static permittivity is for a cell that keeps its shape, so it leaves out any part from a piezoelectric strain.", "The values leave out spin–orbit coupling."], "caution": "Some of these results are doubtful; see the notes after them.", "values": {"static_permittivity": 19.4, "electronic_permittivity": 7.93, "ionic_permittivity": 11.5, "refractive_index": 2.82, "principal_refractive_indices": [2.781, 2.834, 2.834], "birefringence": 0.053, "reflectance_below_the_gap": 0.227, "electronic_polarisability_Å3_per_formula_unit": 29.9, "static_permittivity_tensor": [[19.5, 0, 0], [0, 19.5, 0], [0, 0, 19.2]], "electronic_permittivity_tensor": [[8.03, 0, 0], [0, 8.03, 0], [0, 0, 7.74]], "born_charges_e": [{"site": "Hg1", "mean": 2.7, "tensor": [[2.81, 0, 0], [0, 2.81, 0], [0, 0, 2.47]]}, {"site": "Hg2", "mean": 2.73, "tensor": [[2.7, -0.29, 0], [0.29, 2.7, 0], [0, 0, 2.79]]}, {"site": "Be", "mean": 1.78, "tensor": [[1.83, 0, 0], [0, 1.83, 0], [0, 0, 1.67]]}, {"site": "S", "mean": -2.49, "tensor": [[-2.51, -0.11, 0.27], [-0.11, -2.51, 0.27], [0.09, 0.09, -2.43]]}], "infrared_active_frequencies_cm-1": [28, 46, 57, 149, 157, 250, 262, 274, 476, 489], "permittivity_that_each_adds": [0.82, 1.66, 1.8, 4.32, 1.91, 0.01, 0.04, 0.15, 0.53, 0.22], "other_optical_frequencies_cm-1": [35, 267, 271, 302, 316], "highest_polar_longitudinal_frequency_cm-1": 512}, "structure": {"cell": {"a": 5.661, "c": 11.19}, "sites": [["Hg", "2a", 0, 0, 0], ["Hg", "4d", 0, 0.5, 0.25], ["Be", "2b", 0, 0, 0.5], ["S", "8i", 0.2164, 0.2164, 0.39]], "relaxed_in": "r²SCAN", "starting_structure": "a calculated one from the Open Quantum Materials Database"}, "ground_state": {"method": "r²SCAN", "program": "dft", "energy_above_hull_meV_per_atom": 50, "magnetic_order": "none"}, "notes_on_the_results": {"notes": ["The k-mesh may be coarse for the vibrations. It wasn't refined further, since a small error in their forces would change the static permittivity by under 4%.", "The least direct gap is only 0.79 eV in r²SCAN, whose gaps are usually too narrow, so the electronic permittivity and the figures that follow from it may be too large. In our tests r²SCAN's ε∞ was 7% above measurement in GaAs, but 29% in Cu₂O, whose band edge has d states.", "Of the 11.5 that the ions add to the mean permittivity, 4.32 comes from the vibration at 149 cm⁻¹ (kinetic energy 68% S and 26% Hg), 1.91 from that at 157 cm⁻¹ (66% S and 29% Hg) and 1.80 from that at 57 cm⁻¹ (91% Hg). The lowest vibration that adds 0.1 or more is at 28 cm⁻¹ (93% Hg), and adds 0.82. The polar vibrations' mean frequency, weighted by what each adds and taken over inverse squares, is 65 cm⁻¹.", "The lowest optical vibration's kinetic energy is 93% Hg, and the highest one's 87% Be and 13% S.", "The remaining notes are on the crystal's structure and ground state.", "Without spin–orbit coupling, a narrow gap in r²SCAN of a compound of Sb, Te, Hg or Tl can be too wide as well as too narrow."]}, "run_times": {"this_property": ["r²SCAN DFPT Γ-point phonons, permittivity and Born charges with their ground state (8 atoms, 200 k-points, 600-point k-mesh for the density and further k-points of its own for the field's response): 89 s on 16 vCPUs (AMD EPYC)."]}}